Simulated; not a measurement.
{"formula": "NaMoSbO5", "space_group": "P2_1/c", "property": "surface energy and band edges", "of": {"face": "(1 1 0)", "termination": "O, with O at 0.42 Å, O at 1.33 Å, Mo at 1.52 Å and MoSbO at 2.20 Å beneath it as cut"}, "method": {"name": "r²SCAN on a slab, with HSE06 for the band edges that are marked so", "program": "dft", "known_error": "In our tests on ten faces, ionisation energies were on average 0.4 eV off in HSE06 and 0.8 in r²SCAN, and up to 1.1 and 1.7 too low (MgO), and seven faces' affinities 0.3 and 0.4 eV off on average, and up to 0.9 and 1.2; the surface energy is untested."}, "notes": ["The band edges are the crystal's own, and leave out the face's states in the gap.", "The cut isn't flat, but goes round some atoms.", "The cut breaks 7.8 Na–O (2.40 to 2.42 Å) and 2.6 Sb–O (2.28 Å) bonds per nm², for the two new faces together.", "The slab is bare and stoichiometric. A learned potential (PET-OMat) chose its cut and starting positions, from which r²SCAN relaxed it, with its middle held. A reconstruction may have been missed.", "The values leave out spin–orbit coupling.", "The remaining notes are on the crystal's structure and ground state.", "In a wide-gap oxide of Ti, V, Nb, Ta, Mo or W, the gap in r²SCAN is typically 0 to 15% below the measured edge of absorption, by our tests."], "values": {"surface_energy_J_per_m2": 0.39, "ionisation_energy_eV": 7.9, "electron_affinity_eV": 4.32, "ionisation_energy_hse06_eV": 8.39, "electron_affinity_hse06_eV": 4.02, "gap_at_face_eV": 3.36, "empty_surface_states_below_conduction_bottom_eV": 0.22, "tensile_surface_stress_averaged_over_directions_N_per_m": 0.0, "outer_atoms_move_out_from_slab_middle_A": {"O": -0.14}}, "structure": {"cell": {"a": 8.567, "b": 10.89, "c": 5.636, "beta": 102.42}, "sites": [["Na", "4e", 0.0854, 0.1401, 0.0307], ["Mo", "4e", 0.2002, 0.5926, 0.0597], ["Sb", "4e", 0.4513, 0.1609, 0.8275], ["O", "4e", 0.0634, 0.6846, 0.1646], ["O", "4e", 0.1243, 0.5455, 0.7625], ["O", "4e", 0.2452, 0.0425, 0.7512], ["O", "4e", 0.3374, 0.2368, 0.0587], ["O", "4e", 0.3852, 0.6726, 0.0748]], "relaxed_in": "r²SCAN", "starting_structure": "a measured one from the Crystallography Open Database", "slab": {"atoms": 96, "thickness_A": 19.9, "surface_cell": {"a": 5.64, "b": 13.86, "gamma": 97.6}}}, "ground_state": {"method": "r²SCAN", "program": "dft", "energy_above_hull_meV_per_atom": 0, "magnetic_order": "none"}, "notes_on_the_results": {"notes": ["Another cut of this face gives 0.42 J/m²."]}, "run_times": {"this_property": ["The learned potential PET-OMat, first guess at the structure, which DFT may not use (32 atoms): 15 s on 4 vCPUs (Intel Xeon).", "The learned potential PET-OMat, screening and relaxations of candidate slabs, 4 runs: from 3.5 min (at most 128 atoms, 1 face) to 17 min (at most 128 atoms, 15 faces) on 16 vCPUs (Intel Xeon), summing to 29 min.", "r²SCAN relaxation in a fixed cell, 10 runs (cell with vacuum): from 38 s (64 atoms, 6 k-points, 10 steps) to 4.0 min (96 atoms, 6 k-points, 9 steps) on 16 vCPUs (Intel Xeon), summing to 17 min.", "r²SCAN single point, 16 runs: from 12 s (32 atoms, 32 k-points) to 2.5 min (160 atoms, 4 k-points, cell with vacuum) on 16 vCPUs (Intel Xeon), summing to 13 min.", "r²SCAN single point, 2 runs (32 atoms, 24 k-points): 42 to 44 s each on 4 vCPUs (Intel Xeon).", "r²SCAN single point with band energies, 5 runs (cell with vacuum): from 94 s (96 atoms, 8 k-points, bands at 18 k-points) to 4.6 min (160 atoms, 4 k-points, bands at 14 k-points) on 16 vCPUs (Intel Xeon), summing to 13 min.", "r²SCAN single point with band energies, 2 runs (32 atoms, 12 k-points, bands at 1 k-point): 32 to 34 s each on 4 vCPUs (Intel Xeon).", "HSE06 single point with band energies (32 atoms, 12 k-points, bands at 3 k-points): 45 s on 16 vCPUs (Intel Xeon).", "HSE06 single point, 5 runs (cell with vacuum): from 84 s (64 atoms, 3 k-points) to 5.8 min (96 atoms, 3 k-points) on 16 vCPUs (Intel Xeon), summing to 19 min.", "Together these used 25 vCPU-hours.", "These runs were for 5 cuts of its faces together."]}}